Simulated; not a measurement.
{"formula": "CsCrVI6", "space_group": "P312", "property": "band gap", "method": {"name": "HSE06, without phonons or spin–orbit coupling, but for the values that name the coupling", "program": "dft", "known_error": "In our tests on 44 magnetic insulators of 3d metals, HSE06 missed the measured gap, mostly an edge of absorption, by 0.7 eV on average, and was usually too wide."}, "notes": ["The least direct gap is taken within one spin.", "HSE06's band edges were sought on its k-mesh, at points where the ground state's bands lie at or near their edges, and where its own levels pointed to a narrower gap. So a place that symmetry doesn't fix is usually taken from those bands, and is only rough.", "HSE06 can hold up moments and open a false gap in a compound that is really a metal, as many with one d electron or a mixed valence are.", "That is with the moments along c, and is only an estimate, since a magnet's band edges may be other states in the two methods.", "Coordinates of k are in the reciprocal axes of the conventional cell.", "The remaining notes are on the crystal's structure and ground state.", "r²SCAN+U+rVV10 can choose the wrong magnetic order, or give one to a crystal that really has none."], "caution": "The crystal's structure or ground state is in some doubt; see the notes after the results.", "structure": {"cell": {"a": 7.176, "c": 8.693}, "sites": [["Cs", "1a", 0, 0, 0], ["Cr", "1d", "1/3", "2/3", 0.5], ["V", "1f", "2/3", "1/3", 0.5], ["I", "6l", 0.0087, 0.3635, 0.6825]], "relaxed_in": "r²SCAN+U+rVV10 (U = 1 eV on Cr and 1 eV on V)", "starting_structure": "a calculated one from the Alexandria database"}, "values": {"band_gap_eV": 1.64, "gap_type": "indirect, but nearly direct", "valence_top_at": "M", "conduction_bottom_at": "near k = (0.39, −0.2, 0.39)", "least_direct_gap_eV": 1.66, "least_direct_gap_at": "near k = (0.66, −0.33, 0.09)", "band_gap_with_spin_orbit_eV": 1.63, "sizes_of_the_largest_moments_within_atomic_spheres_μB": {"Cr": 3.22, "V": 2.67}}, "ground_state": {"method": "r²SCAN+U+rVV10", "program": "dft", "energy_above_hull_meV_per_atom": 66, "band_gap_eV": 0.88, "band_gap_with_spin_orbit_eV": 0.87, "magnetic_order": "ferromagnetic", "kind_of_order_is_decided_in_this_method": false}, "notes_on_the_results": {"notes": ["Both edges belong to the majority spin.", "The gap with spin–orbit coupling is HSE06's, less the 0.01 eV that the coupling takes from the gap in r²SCAN+U+rVV10 on this structure.", "The remaining notes are on the crystal's structure and ground state.", "The magnetic order is undecided, since the lowest states are too close to rank with confidence."]}, "run_times": {"this_property": ["HSE06 single point with band energies (9 atoms, 3×3×3 k-mesh, bands at 5 k-points, spin-polarised): 94 s on 16 vCPUs (Intel Xeon)."]}}